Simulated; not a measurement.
{"material": "amorphous C₆₇H₃₃ at 2.518 g/cm³", "family": "covalent amorphous films", "design": {"base": "C", "second": "H", "second_percent": 33, "third": null, "third_percent": 0, "fourth": null, "fourth_percent": 0, "packing": 93}, "nominal_atomic_percent": {"C": 67.0, "H": 33.0}, "method": "One cell of this glass, which learned potentials quenched from the melt and DFT then relaxed. One cell's values scatter about the glass's. Springs hindered gas molecules from forming while it was hot, and where there is Si they also hinder any O from bonding to C or H. The density is an input. So fast a quench leaves far more dangling bonds than a real film has, and the composition may really crystallise or unmix. VASP then calculated the cells in r²SCAN+rVV10 at one k-point, without spin. A cell counts as relaxed if no force is over 0.15 eV/Å. A learned potential proposes how the ions follow a strain or a field, and directions in which it slides are pinned. That can leave one cell's modulus a fifth too high. The moduli are Voigt's averages, an upper bound. Neighbours are counted within 0.4 Å of the sum of their covalent radii but not across four-membered rings, and their means are over the atoms other than hydrogen. The mean bond length averages each kind of bond's median, and leaves out bonds to hydrogen. The formation energy is from the elements' crystals and molecules, whose runs had their own cutoff and k-meshes, with no correction. The electrons' responses are plain r²SCAN's. The spectrum is of independent electrons on a finer mesh, with the empty bands raised by HSE06's shift. The index is at 633 nm, from ε∞ in a finite field, with that spectrum's dispersion. A defect's absorption can pull a cell's index below √ε∞.", "check_against_measurements": {"summary": "Against measurements on deposited films, at their measured densities, this method's mean error, and its root-mean-square error in a change, were: Young's modulus 15% high and 31% (9 cases, and 4 with no value); index 31% high and 76% (10 cases, and 7 with no value); dielectric constant κ 4% low and 23% (13 cases, and 1 with no value). Over amorphous materials of all sorts, they were 1% high and 2% for 50 bond lengths, and 1% high and 13% for 53 coordination numbers. The index did no better than predicting no change. No formation energy or thermal conductivity was compared.", "properties": {"Young's modulus": {"bar": "missed, with an error in a change of 31%, against a bar of 22% and 143% for predicting no change", "least_change_taken_as_resolved": "37%"}, "dielectric constant κ": {"bar": "missed, with an error in a change of 23%, against a bar of 15% and 40% for predicting no change", "least_change_taken_as_resolved": "27%"}, "mean bond length": {"bar": "missed, with an error in a change of 2.7% among films, against a bar of 2% and 22% for predicting no change", "least_change_taken_as_resolved": "4%"}, "mean coordination number": {"bar": "missed, with an error in a change of 13% (15% among films), against a bar of 10% and 69% for predicting no change", "least_change_taken_as_resolved": "17%"}}, "failed": {"refractive index": "an error in a change of 76%, against a bar of 3.5% and 18% for predicting no change"}}, "atoms_in_the_cell": {"C": 86, "H": 42}, "density_g_per_cm3": 2.518, "youngs_modulus_gpa": 416.949, "mean_coordination": 3.651, "mean_bond_length_angstrom": 1.509, "formation_energy_ev_per_atom": 0.253, "pressure_gpa": 18.661, "bulk_modulus_gpa": 257.74, "shear_modulus_gpa": 169.439, "hse06_gap_between_levels_at_gamma_ev": 0.373, "failures": ["It gave no response to a field. Its gap in r²SCAN is under 0.25 eV, which is too narrow for a finite field."], "structure_from_the_learned_potential": {"cubic_cell_side_angstrom": 8.917, "positions_angstrom": {"C": [[2.334, 7.084, 6.837], [2.112, 2.781, 3.087], [0.947, 2.363, 0.062], [4.724, 5.483, 5.55], [0.457, 3.771, 8.79], [1.588, 5.943, 0.451], [1.57, 0.433, 4.822], [8.347, 4.301, 5.039], [5.736, 4.672, 8.576], [1.621, 0.208, 8.132], [8.154, 8.235, 5.776], [3.103, 7.943, 2.55], [8.152, 0.87, 5.83], [2.439, 2.477, 0.601], [4.844, 1.873, 0.092], [4.021, 6.349, 4.611], [1.006, 3.701, 2.923], [6.39, 1.075, 3.853], [8.916, 7.567, 6.962], [0.375, 1.353, 4.929], [2.837, 4.024, 5.017], [1.177, 0.884, 1.805], [2.72, 7.99, 1.106], [1.416, 8.683, 0.787], [3.483, 1.68, 8.769], [8.324, 1.495, 7.235], [1.364, 7.983, 7.25], [4.236, 2.339, 4.38], [5.8, 0.214, 5.896], [4.555, 7.523, 2.709], [4.612, 0.006, 4.87], [8.405, 4.076, 0.98], [7.889, 8.348, 0.924], [4.004, 4.155, 5.873], [5.773, 8.256, 2.123], [8.2, 5.335, 6.074], [8.77, 3.09, 2.092], [0.144, 1.786, 1.242], [3.99, 8.707, 7.416], [7.26, 1.512, 8.378], [4.793, 2.861, 5.614], [6.657, 7.434, 1.211], [6.28, 7.501, 4.336], [0.837, 1.471, 7.777], [0.259, 6.046, 6.806], [4.857, 1.14, 3.866], [5.277, 0.365, 7.251], [3.631, 4.352, 7.308], [8.895, 7.639, 4.628], [0.592, 4.68, 4.087], [6.915, 5.696, 6.272], [0.347, 6.401, 0.903], [6.317, 2.805, 5.575], [4.799, 7.535, 4.193], [6.662, 8.595, 3.335], [6.647, 7.882, 5.733], [6.74, 1.321, 5.308], [2.732, 6.655, 0.516], [5.272, 2.719, 1.217], [6.183, 4.117, 3.294], [3.695, 7.418, 6.958], [7.789, 0.946, 0.811], [2.341, 1.828, 2.02], [3.893, 5.896, 0.312], [1.696, 5.76, 6.441], [5.796, 1.206, 8.194], [7.088, 6.054, 1.874], [6.103, 5.103, 5.384], [5.301, 4.226, 1.061], [2.751, 6.168, 4.237], [8.288, 5.52, 1.22], [2.173, 4.625, 7.335], [6.158, 4.874, 2.18], [1.704, 4.614, 8.795], [6.253, 6.874, 6.807], [1.887, 5.136, 4.927], [3.042, 0.616, 8.013], [4.79, 6.406, 6.851], [6.804, 4.039, 4.653], [4.543, 5.41, 7.998], [2.736, 3.898, 0.648], [1.193, 8.033, 4.271], [0.199, 7.819, 0.934], [2.088, 7.179, 3.389], [3.027, 2.994, 4.093], [3.85, 4.7, 1.194]], "H": [[8.29, 2.543, 6.938], [7.429, 3.757, 0.65], [6.012, 3.829, 7.956], [1.426, 6.653, 2.709], [4.483, 2.18, 6.426], [3.664, 0.117, 5.342], [7.234, 2.573, 8.602], [8.864, 3.905, 7.843], [4.602, 2.534, 2.043], [5.391, 3.369, 3.284], [3.646, 4.938, 2.25], [3.539, 8.53, 0.667], [2.316, 0.923, 4.227], [5.487, 0.215, 1.551], [1.474, 4.432, 2.223], [0.114, 5.77, 7.844], [4.643, 6.491, 2.389], [6.067, 7.227, 0.323], [4.519, 0.879, 2.888], [6.595, 5.329, 8.622], [6.839, 1.809, 3.203], [7.708, 8.526, 3.069], [8.479, 6.73, 4.258], [6.68, 3.11, 6.546], [8.657, 3.378, 5.512], [7.478, 6.374, 2.831], [1.737, 3.727, 6.884], [3.791, 3.406, 7.796], [2.02, 0.334, 5.805], [0.785, 2.299, 5.251], [7.044, 1.202, 1.538], [6.663, 6.536, 4.067], [3.048, 0.019, 2.939], [6.58, 7.252, 7.759], [7.936, 2.93, 2.757], [6.243, 2.415, 1.556], [0.256, 5.53, 3.517], [8.878, 1.509, 3.94], [1.44, 1.929, 6.99], [3.271, 1.323, 2.16], [0.856, 0.392, 2.712], [8.314, 7.752, 7.842]]}}, "structure_relaxed_by_dft": {"cubic_cell_side_angstrom": 8.917, "positions_angstrom": {"C": [[2.321, 7.105, 6.786], [2.057, 2.757, 3.111], [0.935, 2.385, 0.065], [4.727, 5.499, 5.549], [0.447, 3.806, 8.802], [1.598, 5.998, 0.406], [1.553, 0.452, 4.824], [8.327, 4.307, 5.048], [5.766, 4.684, 8.554], [1.61, 0.218, 8.147], [8.144, 8.232, 5.777], [3.09, 7.943, 2.569], [8.141, 0.861, 5.843], [2.425, 2.496, 0.626], [4.834, 1.908, 0.085], [4.007, 6.332, 4.595], [0.898, 3.436, 3.138], [6.389, 1.062, 3.854], [8.902, 7.566, 6.962], [0.346, 1.346, 4.943], [2.853, 3.999, 5.046], [1.169, 0.881, 1.797], [2.716, 8.013, 1.119], [1.412, 8.694, 0.776], [3.459, 1.741, 8.761], [8.314, 1.504, 7.238], [1.354, 7.981, 7.251], [4.224, 2.332, 4.378], [5.791, 0.207, 5.897], [4.547, 7.521, 2.706], [4.596, 8.915, 4.866], [8.444, 4.098, 1.034], [7.881, 8.358, 0.933], [4.012, 4.137, 5.896], [5.769, 8.254, 2.127], [8.18, 5.344, 6.086], [8.76, 3.053, 2.134], [0.127, 1.78, 1.242], [3.976, 8.729, 7.436], [7.248, 1.532, 8.382], [4.8, 2.86, 5.623], [6.655, 7.43, 1.219], [6.273, 7.489, 4.342], [0.826, 1.488, 7.783], [0.254, 6.055, 6.805], [4.858, 1.127, 3.864], [5.258, 0.384, 7.248], [3.638, 4.375, 7.329], [8.89, 7.637, 4.63], [0.608, 4.594, 4.091], [6.899, 5.68, 6.306], [0.359, 6.422, 0.911], [6.315, 2.802, 5.57], [4.788, 7.529, 4.195], [6.664, 8.583, 3.338], [6.643, 7.878, 5.736], [6.732, 1.313, 5.31], [2.743, 6.696, 0.508], [5.266, 2.75, 1.213], [6.232, 4.09, 3.258], [3.679, 7.437, 6.934], [7.772, 0.95, 0.81], [2.321, 1.816, 2.002], [3.921, 5.927, 0.305], [1.687, 5.757, 6.433], [5.776, 1.244, 8.192], [7.1, 6.076, 1.893], [6.091, 5.11, 5.386], [5.322, 4.254, 1.04], [2.736, 6.159, 4.239], [8.316, 5.544, 1.245], [2.178, 4.636, 7.351], [6.18, 4.883, 2.169], [1.696, 4.659, 8.765], [6.243, 6.887, 6.809], [1.895, 5.104, 4.924], [3.037, 0.645, 8.027], [4.782, 6.432, 6.826], [6.805, 4.044, 4.646], [4.567, 5.443, 7.994], [2.614, 3.971, 0.83], [1.188, 8.038, 4.285], [0.193, 7.836, 0.946], [2.074, 7.175, 3.404], [3.051, 2.996, 4.098], [3.896, 4.756, 1.2]], "H": [[8.284, 2.545, 6.926], [7.454, 3.783, 0.732], [6.002, 3.819, 7.944], [1.407, 6.647, 2.723], [4.49, 2.167, 6.418], [3.64, 0.124, 5.319], [7.248, 2.592, 8.617], [8.802, 3.924, 7.878], [4.573, 2.581, 2.026], [5.529, 3.285, 3.191], [3.755, 5.015, 2.253], [3.537, 8.589, 0.715], [2.27, 0.946, 4.19], [5.485, 0.217, 1.551], [2.04, 4.167, 1.723], [0.111, 5.76, 7.836], [4.645, 6.493, 2.381], [6.057, 7.214, 0.333], [4.513, 0.888, 2.882], [6.653, 5.311, 8.59], [6.855, 1.787, 3.205], [7.713, 8.505, 3.076], [8.506, 6.706, 4.259], [6.687, 3.103, 6.543], [8.628, 3.398, 5.559], [7.49, 6.378, 2.859], [1.749, 3.729, 6.91], [3.793, 3.449, 7.856], [2.031, 0.392, 5.797], [0.743, 2.3, 5.261], [7.017, 1.197, 1.535], [6.656, 6.521, 4.071], [3.039, 0.015, 2.973], [6.564, 7.271, 7.764], [7.843, 2.933, 2.702], [6.229, 2.431, 1.563], [0.308, 5.399, 3.419], [8.839, 1.489, 3.955], [1.424, 1.93, 6.981], [3.252, 1.321, 2.164], [0.854, 0.377, 2.702], [8.287, 7.735, 7.837]]}}, "run_times": ["melt and quenches on learned NEPs in LAMMPS, and an anneal on PET-MAD-S 1.6, 6 runs (128 to 132 atoms): 4,804 to 6,968 s each on 4 vCPUs (AMD EPYC, Intel Xeon).", "r²SCAN+rVV10 relaxation in VASP, 6 runs (128 to 132 atoms): 251 to 994 s each on 16 vCPUs (AMD EPYC, Intel Xeon).", "r²SCAN response to a field in VASP, with no result, 2 runs: 54 to 97 s each on 16 vCPUs (Intel Xeon).", "r²SCAN+rVV10 elastic constants in VASP, 6 runs (128 to 132 atoms): 645 to 1,467 s each on 16 vCPUs (AMD EPYC, Intel Xeon).", "HSE06 levels in VASP, 4 runs (128 to 132 atoms): 71 to 239 s each on 16 vCPUs (AMD EPYC, Intel Xeon).", "r²SCAN optical spectrum in VASP, 4 runs (128 to 132 atoms): 255 to 377 s each on 16 vCPUs (AMD EPYC, Intel Xeon).", "r²SCAN response to a field in VASP, 2 runs (128 atoms): 444 to 1,295 s each on 16 vCPUs (AMD EPYC, Intel Xeon).", "r²SCAN+rVV10 force constants in VASP, 2 runs (128 atoms): 483 to 903 s each on 16 vCPUs (AMD EPYC)."]}